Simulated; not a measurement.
{"formula": "C7H6CuIN4", "space_group": "C2", "property": "Seebeck coefficient against doping and temperature", "of": {"carriers": "electrons"}, "method": {"name": "Boltzmann equation at a constant relaxation time, on r²SCAN's bands with spin–orbit coupling and without rVV10", "program": "The DFT code and BoltzTraP2 26.3.1", "known_error": "In our only tests with gaps over 1 eV in r²SCAN, on three oxides and TiCoSb, whose gaps reach 2.2 eV, it fell short of all 14 measured coefficients, typically by a third. Our checks add no k-points between the lines that a note describes, so a value can occasionally be off by several times what they show, above all where many bands cross near an edge, as in a supercell."}, "notes": ["Each mass is that of one parabolic band with as many electrons and the same conductivity or Seebeck coefficient.", "While one sign of carrier conducts, the coefficient depends on how the relaxation time changes with energy, and not on its length. The second set of values has scattering in proportion to the density of states, which in doped crystals missed measurements by more, nearly always falling short, and sometimes had the wrong sign.", "The highest power factor is sought among the dopings of 10¹⁷ to 10²¹ per cm³ that give the coefficient the carriers' own sign, and leave the Fermi level within 0.5 eV of the gap.", "Doping only moves the Fermi level in the static crystal's bands, which is crude at 10²¹ per cm³. Phonon drag and polarons are left out, and whether the crystal can be so doped or so heated isn't calculated.", "The remaining notes are on the crystal's structure and ground state.", "r²SCAN binds monovalent Cu in halides too weakly against divalent Cu and the metal, by 0.3 to 0.5 eV for each Cu atom in our tests against measurement. So it makes the real CuCl, CuBr and CuI unstable, and halides with less Cu too stable.", "r²SCAN+rVV10 puts Cu's and Ag's filled d levels too high, so such a compound's gap is typically 0.6 to 1.1 eV too narrow, and can close."], "caution": "Some of these results are doubtful; see the notes after them.", "structure": {"cell": {"a": 20.887, "b": 6.067, "c": 7.303, "beta": 102.88}, "sites": [["Cu", "2a", 0, 0.003, 0], ["Cu", "2b", 0, 0.0844, 0.5], ["C", "4c", 0.0914, 0.4257, 0.4123], ["C", "4c", 0.0981, 0.3479, 0.1276], ["C", "4c", 0.1641, 0.8518, 0.3756], ["C", "4c", 0.1664, 0.6623, 0.2712], ["C", "4c", 0.2105, 0.013, 0.3671], ["C", "4c", 0.2446, 0.4789, 0.7446], ["C", "4c", 0.2472, 0.2813, 0.8425], ["N", "4c", 0.0542, 0.253, 0.3587], ["N", "4c", 0.0581, 0.2051, 0.1765], ["N", "4c", 0.1203, 0.4902, 0.2714], ["N", "4c", 0.2092, 0.623, 0.1657], ["H", "4c", 0.0978, 0.5074, 0.5465], ["H", "4c", 0.1109, 0.3575, -0.007], ["H", "4c", 0.1268, 0.8747, 0.4561], ["H", "4c", 0.2107, 0.1649, 0.4454], ["H", "4c", 0.2086, 0.6034, 0.7584], ["H", "4c", 0.2133, 0.2481, 0.932], ["I", "4c", 0.0655, 0.8283, 0.7791]], "relaxed_in": "r²SCAN+rVV10", "starting_structure": "a measured one from the Crystallography Open Database"}, "values": {"net_doping_per_cm3": [1e+18, 1e+19, 1e+20, 1e+21], "seebeck_coefficient_microvolt_per_K": {"300 K": [-775, -576, -377, -168], "600 K": [-787, -588, -389, -183], "900 K": [-786, -595, -396, -190]}, "seebeck_coefficient_with_scattering_by_density_of_states_microvolt_per_K": {"300 K": [-792, -593, -394, -185], "600 K": [-810, -612, -413, -209], "900 K": [-815, -624, -425, -222]}, "seebeck_coefficient_by_axis_microvolt_per_K": {"best conducting": {"300 K": [-777, -579, -379, -170], "600 K": [-786, -588, -389, -182], "900 K": [-790, -593, -394, -188]}, "second": {"300 K": [-733, -534, -336, -139], "600 K": [-787, -588, -390, -192], "900 K": [-669, -615, -418, -219]}, "third": {"300 K": [null, null, null, null], "600 K": [-816, -618, -420, -226], "900 K": [-834, -638, -439, -239]}}, "conductivity_over_relaxation_time_1e18_per_ohm_m_s": {"300 K": [0.003, 0.03, 0.3, 2.9], "600 K": [0.0024, 0.024, 0.23, 2.2], "900 K": [0.0019, 0.019, 0.18, 1.7]}, "conductivity_over_relaxation_time_by_axis_1e18_per_ohm_m_s": {"best conducting": {"300 K": [0.0084, 0.084, 0.85, 8.5], "600 K": [0.0067, 0.067, 0.67, 6.3], "900 K": [0.0053, 0.053, 0.52, 4.9]}, "second": {"300 K": [0.00037, 0.0037, 0.036, 0.3], "600 K": [0.00024, 0.0024, 0.024, 0.22], "900 K": [0.00022, 0.002, 0.02, 0.19]}, "third": {"300 K": [null, null, null, null], "600 K": [9.6e-05, 0.00096, 0.0095, 0.091], "900 K": [9.1e-05, 0.0009, 0.009, 0.088]}}, "undoped_seebeck_coefficient_microvolt_per_K": {"900 K": -330}, "undoped_seebeck_coefficient_with_scattering_by_density_of_states_microvolt_per_K": {"900 K": -346}, "undoped_seebeck_coefficient_by_axis_microvolt_per_K": {"best conducting": {"900 K": -823}, "second": {"900 K": 837}, "third": {"900 K": -778}}, "undoped_conductivity_over_relaxation_time_1e18_per_ohm_m_s": {"900 K": 0.00023}, "undoped_conductivity_over_relaxation_time_by_axis_1e18_per_ohm_m_s": {"best conducting": {"900 K": 0.00048}, "second": {"900 K": 0.00021}, "third": {"900 K": 8.7e-06}}, "undoped_carriers_of_each_sign_per_cm3": {"900 K": 8.3e+16}, "fermi_level_above_the_conduction_band_bottom_eV": {"300 K": [-0.19, -0.12, -0.06, 0.0], "600 K": [-0.4, -0.28, -0.16, -0.03], "900 K": [-0.63, -0.45, -0.27, -0.08]}, "conductivity_mass_in_electron_masses": {"300 K": [9.5, 9.5, 9.5, 9.6], "600 K": [12, 12, 12, 13], "900 K": [15, 15, 15, 16]}, "seebeck_mass_in_electron_masses": {"300 K": [8.8, 8.8, 8.7, 7.3], "600 K": [4.9, 4.8, 4.8, 4.1], "900 K": [3.4, 3.4, 3.4, 2.9]}, "highest_power_factor_over_relaxation_time_1e10_W_per_m_K2_s": {"300 K": 8.5, "600 K": 7.4, "900 K": 6.2}, "doping_at_that_power_factor_per_cm3": {"300 K": 8e+20, "600 K": 8e+20, "900 K": 9e+20}, "seebeck_coefficient_at_that_power_factor_microvolt_per_K": {"300 K": -194, "600 K": -201, "900 K": -201}, "gap_of_these_bands_eV": 1.63}, "ground_state": {"method": "r²SCAN+rVV10", "program": "dft", "energy_above_hull_meV_per_atom": 243, "magnetic_order": "none"}, "notes_on_the_results": {"notes": ["The electrons are so heavy that they may hop rather than move in bands, which the calculation assumes.", "The bands have a gap of 1.63 eV, against a gap of 1.66 eV without spin–orbit coupling.", "Within 0.3 eV of their bottom, the conduction bands have minima at the zone-boundary point k = (0.5, 0.5, −0.5) (one valley) and at the zone-boundary point k = (0.5, 0.5, −0.5) (one valley, 0.02 eV higher). Here k is in the reciprocal axes of the conventional cell. Valleys with a barrier of under 15 meV between them count as one. Where two bands cross, the interpolation can make the crossing look like a valley.", "The sums count the calculated bands' states within 1.2 eV of the band edges, with BoltzTraP2's limit on the Fermi function's argument (fd._FD_XMAX) set to 60. For the second set, our script finds the mean squared velocity at each energy in bins of 0.005 meV, on up to eight randomly shifted k-meshes.", "BoltzTraP2 interpolated the bands from 226 k-points that symmetry leaves distinct, and misses further points near the edges by about 2 meV. The crystal's lattice planes lie up to 10.2 Å apart, so each k-point near a band edge was put on a line of 16 across the zone, at right angles to those planes. As a check, the sums were repeated with lines of half as many, and with a Fourier series that is smoother from one line to the next, each time with other random shifts. That changes the given tables of Seebeck coefficients and conductivities by 5% or less, with a coefficient's size taken as at least 86 μV/K and at most 500. Any that it changes by over 5%, or doesn't give, is null, as is an axis's coefficient wherever its conductivity is. So is any mass or power factor that rests on one, or itself changes by over 10%, or whose best doping isn't settled.", "The undoped values hang on the gap, and the coefficient above all on the assumption that electrons and holes have the same relaxation time. At 900 K they hold only for a perfect crystal, since a real one's defects can outnumber so few carriers. At 300 and 600 K so few carriers cross the gap that they aren't given.", "The values without an axis are for grains of all orientations side by side. In so low a symmetry the axes are the conductivity's principal ones, which are found anew at each doping and temperature. It can conduct under 5% as well along the second and along the third as it does at best, so the coefficient there is of little use."]}, "run_times": {"this_property": ["r²SCAN single point (38 atoms, 24 k-points): 19 s on 4 vCPUs (AMD EPYC).", "r²SCAN single point (38 atoms, 100 k-points): 24 s on 16 vCPUs (AMD EPYC).", "r²SCAN single point with band energies, 2 runs (38 atoms, 24 k-points): 18 s (bands at 41 k-points) and 26 s (bands at 56 k-points) on 16 vCPUs (AMD EPYC).", "r²SCAN+SOC single point with band energies, 2 runs (38 atoms, 24 k-points): 59 s (bands at 31 k-points) and 85 s (bands at 40 k-points) on 16 vCPUs (Intel Xeon).", "r²SCAN+SOC single point with band energies (38 atoms, 24 k-points, bands at 201 k-points): 6.8 min on 16 vCPUs (Intel Xeon).", "BoltzTraP2, band interpolation and Boltzmann transport, 3 runs (38 atoms, 28 bands): from 16 s to 23 s (both of those: 226 irreducible k-points) on 4 vCPUs (AMD EPYC), summing to 57 s.", "BoltzTraP2, band interpolation and search for valleys (38 atoms, 28 bands, 31 irreducible k-points): 3 s on 4 vCPUs (Intel Xeon).", "Together these used 2.8 vCPU-hours."]}}